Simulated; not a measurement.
{"formula": "Cs3KTl2H6", "space_group": "P-3m1", "property": "band gap", "method": {"name": "HSE06, without phonons or spin–orbit coupling, but for the values that name the coupling", "program": "dft", "known_error": "In our tests on 150 semiconductors to which it gave 1 to 4 eV, HSE06 missed the measured gap by 0.3 eV on average, and was up to about 1 eV too narrow in ionic ones."}, "notes": ["HSE06's band edges were sought on its k-mesh, at points where the ground state's bands lie at or near their edges, and where its own levels pointed to a narrower gap. So a place that symmetry doesn't fix is usually taken from those bands, and is only rough.", "The change that spin–orbit coupling makes to the gap is from HSE06 made self-consistent with it.", "Coordinates of k are in the reciprocal axes of the conventional cell."], "values": {"band_gap_eV": 2.06, "gap_type": "indirect", "valence_top_at": "Γ", "conduction_bottom_at": "K", "least_direct_gap_eV": 2.58, "least_direct_gap_at": "near k = (0.31, 0.31, 0)", "band_gap_with_spin_orbit_eV": 2.04, "least_direct_gap_with_spin_orbit_eV": 2.42}, "structure": {"cell": {"a": 6.472, "c": 8.128}, "sites": [["Cs", "1a", 0, 0, 0], ["Cs", "2d", "1/3", "2/3", 0.3327], ["K", "1b", 0, 0, 0.5], ["Tl", "2d", "1/3", "2/3", 0.841], ["H", "6i", 0.1886, 0.8114, 0.6925]], "relaxed_in": "r²SCAN+rVV10", "starting_structure": "a calculated one from the Alexandria database"}, "ground_state": {"method": "r²SCAN+rVV10", "program": "dft", "energy_above_hull_meV_per_atom": 0, "band_gap_eV": 1.78, "band_gap_with_spin_orbit_eV": 1.76, "magnetic_order": "none"}, "run_times": {"this_property": ["HSE06 single point with band energies, 2 runs (12 atoms, bands at 1 k-point): 9 s (18 k-points) and 11 s (36 k-points) on 16 vCPUs (AMD EPYC).", "HSE06+SOC single point with band energies (12 atoms, 18 k-points, bands at 1 k-point): 34 s on 16 vCPUs (AMD EPYC).", "Together these used 14 vCPU-minutes."]}}